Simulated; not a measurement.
{"formula": "KTlSnSe2", "space_group": "C2/m", "property": "spin–orbit splittings at the band edges", "method": {"name": "r²SCAN with spin–orbit coupling", "program": "dft", "known_error": "In our tests on 11 semiconductors with no atom heavier than tellurium, r²SCAN's split-off energies were typically 5% under the measured ones (in Carrier and Wei, arXiv:cond-mat/0403409), while its gaps are usually too narrow, and its spin splittings have had only one test against measurement (Sakano et al., arXiv:1205.3005)."}, "notes": ["The bands, and so the gap, were made self-consistent with spin–orbit coupling, with no atom moved.", "The crystal has an inversion, which with time reversal keeps every level twofold, so no band's spins are split.", "Coordinates of k are in the reciprocal axes of the conventional cell.", "The remaining notes are on the crystal's structure and ground state.", "Without spin–orbit coupling, a narrow gap in r²SCAN+rVV10 of a compound of Sb, Te, Hg or Tl can be too wide as well as too narrow."], "values": {"r²SCAN_gap_without_the_coupling_eV": 1.11, "r²SCAN_gap_with_the_coupling_eV": 1.06, "valence_top_at": "near k = (0, 0.1, 0.5)", "conduction_bottom_at": "zone-boundary point k = (1, 0, 0)", "valence_spin_splitting_meV": 0, "valence_spin_splitting_coefficient_α_eV_Å": 0, "conduction_spin_splitting_meV": 0, "conduction_spin_splitting_coefficient_α_eV_Å": 0}, "structure": {"cell": {"a": 15.845, "b": 4.15, "c": 11.903, "beta": 123.32}, "sites": [["K", "4i", 0.2219, 0, 0.1835], ["Tl", "4i", 0.1033, 0, 0.4677], ["Sn", "4i", 0.4537, 0, 0.1122], ["Se", "4i", 0.1176, 0, 0.8129], ["Se", "4i", 0.3578, 0, 0.6802]], "relaxed_in": "r²SCAN+rVV10", "starting_structure": "a calculated one from the Alexandria database"}, "ground_state": {"method": "r²SCAN+rVV10", "program": "dft", "energy_above_hull_meV_per_atom": 52, "magnetic_order": "none"}, "notes_on_the_results": {"notes": ["Without the coupling, neither edge is a threefold level that lies clear of the other bands, so no split-off energy is given."]}, "run_times": {"this_property": ["r²SCAN single point, 2 runs (10 atoms): 10 s (36 k-points) and 24 s (120 k-points) on 4 vCPUs (Intel Xeon).", "r²SCAN single point with band energies, 4 runs (10 atoms, 36 k-points): from 16 s (bands at 26 k-points) to 25 s (bands at 52 k-points) on 4 vCPUs (Intel Xeon), summing to 79 s.", "r²SCAN+SOC single point with band energies (10 atoms, 36 k-points, with a search for the band edges over many further k-points): 30 s on 16 vCPUs (Intel Xeon).", "Together these used 16 vCPU-minutes."]}}